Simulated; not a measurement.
{"material": "amorphous SiO₂/largely crystalline HfO₂ with an oxide layer of 75% Lu and 25% Ge", "family": "dipole layers between amorphous silica and largely crystalline hafnia", "design": {"dopant": "Ge", "codopant": "Lu", "share": 75}, "added_cations_1e14_per_cm2": {"Ge": 1.81, "Lu": 5.44}, "method": "Learned potentials made this structure. NEP89 quenched the two films, and PET-MAD relaxed them, and then, with every mass set to 25 u, melted the middle of the stack at 5000 K, held it at 3200 K for 4.5 ps, cooled it to 1400 K in 9 ps and then to 100 K, and relaxed it. r²SCAN at 500 eV (PAW, Γ point, dipole correction) then relaxed it for up to 12 steps, towards 0.12 eV/Å. Atoms tagged 0 stayed where the potentials put them, and those tagged 2 moved as one body. The undoped stacks' and crystalline oxides' values were calculated beforehand in the DFT code, with the same PAW files. A threshold shift is the vacuum step of a blank, which is the same stack with a layer of HfO₂, less this stack's.", "check_against_measurements": "This method missed its check: for six elements, differences between mean shifts were 0.32 V off, where 0.25 was allowed and predicting no change gives 0.44. That supports a large change's direction, and not its size. The other quantities are unchecked. No measured shift was compared for Ge. No measured shift was compared for Lu.", "limits": "There is no silicon channel, gate metal or fixed charge, and the layer was put at the interface by hand. The potentials have no explicit long-range electrostatics. PET-MAD's energies favour large dipoles more than r²SCAN's do, so it probably exaggerates differences between layers. The slab's free faces can set its gap. The melt's height is fixed by an assumed volume for each oxide, which the added thickness mostly repeats.", "note": "This is one small glass. Its step scatters from glass to glass by 0.6 to 1.2 V, depending on the layer, so only the mean of many is a prediction. A state's shares are as the DFT code divides it among the atoms, and another division would give other shares.", "zero_of_the_shifts": "The blank only adds HfO₂ to HfO₂, which should shift nothing, yet its vacuum step lies 0.26 ± 0.05 V from that of the stack with no layer, for an unknown cause. So the zero of these shifts is unsure by about that much, and those from the blank were mostly more negative than the measured ones. This layer's mean shift is negative from the blank and positive from the stack with no layer, so the calculation doesn't show which way it moves a threshold.", "threshold_shift_of_all_cells_V": {"mean": -0.256, "standard_error": 0.082, "cells": 127, "mean_from_the_stack_with_no_layer": 0.015}, "r2SCAN": {"vacuum_step_hafnia_less_silica_eV": -2.446, "slab_gap_eV": 3.576, "highest_filled_state_shares": {"O": 0.88, "Si": 0.02, "Hf": 0.0, "Ge": 0.0, "Lu": 0.09}, "lowest_empty_state_shares": {"O": 0.4, "Si": 0.0, "Hf": 0.6, "Ge": 0.0, "Lu": 0.0}, "threshold_shift_V": 0.585, "largest_force_left_eV_per_angstrom": 0.112, "dopants": {"Ge": {"effective_coordination_number": 3.88, "oxygen_bond_angstrom": 1.753, "share_of_its_oxygens_on_Si": 0.0, "share_of_its_oxygens_on_Hf": 0.5}, "Lu": {"effective_coordination_number": 4.7, "oxygen_bond_angstrom": 2.166, "share_of_its_oxygens_on_Si": 0.39, "share_of_its_oxygens_on_Hf": 0.43}}, "Si_O_Si_bridges": 43, "oxygens_on_one_Si": 10, "O_O_bonds": 0}, "structure_from_the_learned_potentials": {"cell_angstrom": [10.5, 10.5, 29.0], "elements": "O O O O Si O Si O O O O O Si O O Si Si Si O Si Si O O O Si O Si O O Si O O O Si O O O O O Si Si O O Si O O O O O Si Si O O O O O O Si Si O Si O O O Si Si O O Si O O Si O Hf Hf O O O O O O O O O O O O Hf O O Hf Hf O O O Hf Hf O O Hf O Hf Hf O Hf Hf Hf Hf O O Hf O Hf O O O O O O O O O O Hf O O O O Hf Hf Hf Hf O O O O Hf O Hf O O Hf O O O O O O O Ge Ge O O Lu O Lu O O O Lu Lu O O Lu Lu", "tags": "010011110010000101000110111100010010000011101100100010111111000110101101212112222211122112221222111211121121112222121111211121222112122222212111111111111111111111111", "positions_angstrom": [[7.958, 3.794, 7.656], [6.023, 8.485, 10.084], [5.118, 6.359, 5.356], [9.864, 5.05, 6.105], [2.956, 9.632, 9.615], [0.944, 2.907, 9.948], [8.851, 2.731, 16.388], [5.59, 10.401, 11.712], [9.252, 0.925, 7.807], [0.346, 1.408, 5.674], [4.573, 4.069, 12.035], [6.62, 9.999, 7.67], [1.799, 3.466, 8.618], [5.679, 4.941, 7.445], [5.818, 0.955, 5.497], [10.343, 7.758, 12.231], [1.825, 1.175, 6.352], [5.091, 8.844, 11.425], [1.164, 7.209, 6.563], [4.845, 2.131, 6.047], [5.746, 4.946, 5.812], [6.219, 3.818, 9.729], [6.557, 2.354, 11.771], [1.703, 10.051, 6.357], [2.333, 2.102, 10.42], [2.063, 4.291, 13.242], [8.386, 5.731, 11.597], [5.314, 7.883, 12.672], [5.318, 7.782, 7.685], [0.31, 5.913, 7.137], [3.46, 8.271, 6.011], [2.782, 2.166, 11.946], [8.858, 8.914, 8.836], [5.643, 9.071, 8.619], [3.487, 8.831, 10.94], [2.117, 8.838, 8.436], [7.311, 4.863, 5.347], [4.976, 3.59, 5.296], [1.847, 2.175, 7.64], [2.095, 8.552, 6.837], [9.326, 7.451, 9.436], [10.262, 9.376, 12.614], [7.438, 0.625, 9.84], [9.296, 1.217, 6.178], [8.232, 6.472, 10.139], [3.213, 3.182, 9.451], [4.357, 10.012, 8.937], [9.771, 6.56, 8.162], [9.415, 4.519, 11.755], [6.4, 3.652, 8.129], [5.002, 7.804, 6.085], [8.697, 2.614, 5.602], [10.465, 7.714, 10.582], [8.28, 0.032, 5.628], [9.914, 0.279, 10.323], [8.152, 0.373, 12.308], [3.876, 2.73, 14.292], [8.818, 0.047, 9.128], [6.887, 0.816, 11.387], [1.054, 7.174, 13.051], [6.719, 10.214, 6.032], [3.318, 1.574, 5.774], [5.481, 2.404, 7.558], [0.08, 1.373, 12.752], [9.732, 0.27, 11.929], [8.514, 4.124, 6.159], [2.256, 0.533, 10.016], [6.064, 8.851, 5.408], [6.041, 3.841, 11.351], [4.21, 0.496, 16.558], [1.253, 4.799, 7.869], [3.374, 3.352, 12.912], [6.277, 2.389, 21.881], [8.905, 9.378, 19.509], [7.742, 2.386, 23.273], [9.583, 9.514, 15.501], [10.134, 4.082, 19.99], [1.024, 5.889, 21.884], [1.024, 9.394, 21.881], [1.027, 2.392, 21.89], [9.0, 9.402, 21.683], [3.788, 7.643, 23.64], [10.149, 0.748, 19.978], [5.333, 9.352, 18.209], [2.494, 9.28, 17.675], [6.594, 4.135, 23.703], [3.751, 9.403, 21.684], [1.065, 0.634, 18.288], [10.183, 7.586, 19.974], [3.786, 4.141, 23.65], [5.164, 7.637, 22.174], [7.747, 5.886, 23.272], [5.007, 0.732, 19.938], [1.349, 7.642, 23.693], [9.002, 2.39, 21.691], [5.158, 0.639, 22.173], [6.486, 4.421, 17.254], [4.991, 7.647, 20.076], [4.92, 2.65, 17.819], [10.408, 0.642, 22.175], [2.508, 0.513, 19.662], [6.325, 7.593, 18.452], [3.74, 9.403, 19.513], [6.6, 7.637, 23.699], [3.756, 5.986, 19.609], [6.026, 0.762, 17.618], [7.747, 9.391, 23.27], [3.796, 2.318, 19.592], [7.595, 6.126, 17.792], [1.434, 1.176, 16.427], [2.496, 5.889, 23.27], [6.274, 9.388, 21.884], [2.495, 2.39, 23.278], [9.034, 4.141, 23.647], [4.516, 4.133, 20.102], [1.343, 0.639, 23.702], [10.226, 5.196, 14.598], [6.78, 10.455, 15.959], [1.812, 4.176, 16.254], [2.075, 2.685, 18.582], [9.034, 0.639, 23.648], [5.12, 5.906, 18.149], [10.49, 9.41, 18.234], [8.77, 5.797, 19.562], [6.591, 0.639, 23.699], [4.353, 8.014, 15.793], [3.785, 0.642, 23.646], [1.346, 4.143, 23.705], [10.412, 7.642, 22.171], [8.725, 2.388, 19.598], [1.038, 7.573, 18.28], [10.41, 4.139, 22.179], [9.58, 2.21, 15.081], [9.001, 5.892, 21.687], [9.039, 7.643, 23.64], [3.754, 5.887, 21.687], [2.496, 9.394, 23.268], [3.752, 2.394, 21.692], [5.159, 4.136, 22.178], [2.321, 9.718, 14.761], [6.275, 5.885, 21.888], [0.868, 4.184, 17.945], [2.076, 5.586, 18.654], [9.846, 2.456, 17.776], [6.904, 5.099, 11.967], [7.682, 0.655, 19.124], [7.525, 7.662, 15.335], [8.508, 4.316, 16.406], [10.108, 5.88, 18.042], [3.396, 9.461, 16.06], [7.988, 9.243, 15.983], [7.592, 4.03, 19.336], [8.898, 6.991, 12.563], [3.197, 2.466, 16.186], [7.66, 7.626, 19.929], [10.438, 3.557, 13.238], [5.848, 5.106, 15.588], [7.349, 2.326, 16.975], [0.856, 7.151, 16.323], [5.682, 7.002, 14.526], [1.62, 5.994, 14.639], [2.542, 7.766, 19.679], [7.961, 8.793, 17.738], [9.235, 6.335, 16.018], [0.501, 0.238, 14.656]]}, "structure_after_r2SCAN": {"cell_angstrom": [10.5, 10.5, 29.0], "elements": "O O O O Si O Si O O O O O Si O O Si Si Si O Si Si O O O Si O Si O O Si O O O Si O O O O O Si Si O O Si O O O O O Si Si O O O O O O Si Si O Si O O O Si Si O O Si O O Si O Hf Hf O O O O O O O O O O O O Hf O O Hf Hf O O O Hf Hf O O Hf O Hf Hf O Hf Hf Hf Hf O O Hf O Hf O O O O O O O O O O Hf O O O O Hf Hf Hf Hf O O O O Hf O Hf O O Hf O O O O O O O Ge Ge O O Lu O Lu O O O Lu Lu O O Lu Lu", "tags": "010011110010000101000110111100010010000011101100100010111111000110101101212112222211122112221222111211121121112222121111211121222112122222212111111111111111111111111", "positions_angstrom": [[7.958, 3.794, 7.656], [6.055, 8.517, 10.075], [5.118, 6.359, 5.356], [9.864, 5.05, 6.105], [2.959, 9.627, 9.608], [1.001, 2.908, 9.988], [9.115, 2.781, 16.152], [5.672, 10.421, 11.743], [9.252, 0.925, 7.807], [0.346, 1.408, 5.674], [4.689, 4.144, 11.917], [6.62, 9.999, 7.67], [1.799, 3.466, 8.618], [5.679, 4.941, 7.445], [5.818, 0.955, 5.497], [10.471, 7.759, 12.144], [1.825, 1.175, 6.352], [5.124, 8.894, 11.398], [1.164, 7.209, 6.563], [4.845, 2.131, 6.047], [5.746, 4.946, 5.812], [6.314, 3.826, 9.727], [6.659, 2.377, 11.791], [1.703, 10.051, 6.357], [2.41, 2.084, 10.367], [2.224, 4.26, 13.039], [8.492, 5.749, 11.555], [5.366, 7.88, 12.592], [5.318, 7.782, 7.685], [0.31, 5.913, 7.137], [3.46, 8.271, 6.011], [2.989, 2.103, 11.852], [8.858, 8.914, 8.836], [5.643, 9.071, 8.619], [3.513, 8.873, 10.952], [2.117, 8.838, 8.436], [7.311, 4.863, 5.347], [4.976, 3.59, 5.296], [1.847, 2.175, 7.64], [2.095, 8.552, 6.837], [9.343, 7.469, 9.412], [10.365, 9.37, 12.53], [7.466, 0.634, 9.847], [9.296, 1.217, 6.178], [8.232, 6.548, 10.156], [3.244, 3.188, 9.395], [4.357, 10.012, 8.937], [9.771, 6.56, 8.162], [9.532, 4.542, 11.578], [6.4, 3.652, 8.129], [5.002, 7.804, 6.085], [8.697, 2.614, 5.602], [10.531, 7.705, 10.507], [8.28, 0.032, 5.628], [9.962, 0.262, 10.248], [8.27, 0.402, 12.292], [4.113, 2.751, 14.118], [8.819, 0.044, 9.107], [6.969, 0.832, 11.403], [1.24, 7.202, 12.888], [6.719, 10.214, 6.032], [3.318, 1.574, 5.774], [5.481, 2.404, 7.558], [0.275, 1.355, 12.567], [9.831, 0.264, 11.845], [8.514, 4.124, 6.159], [2.249, 0.528, 9.971], [6.064, 8.851, 5.408], [6.178, 3.864, 11.335], [4.49, 0.531, 16.353], [1.253, 4.799, 7.869], [3.544, 3.343, 12.756], [6.546, 2.429, 21.616], [9.177, 9.414, 19.242], [8.011, 2.426, 23.008], [9.874, 9.579, 15.332], [10.418, 4.122, 19.741], [1.293, 5.929, 21.619], [1.294, 9.433, 21.615], [1.296, 2.432, 21.625], [9.269, 9.442, 21.418], [4.057, 7.683, 23.374], [10.438, 0.805, 19.724], [5.647, 9.404, 17.988], [2.782, 9.312, 17.435], [6.864, 4.174, 23.438], [4.02, 9.443, 21.419], [1.356, 0.662, 18.049], [10.467, 7.602, 19.722], [4.056, 4.181, 23.385], [5.433, 7.677, 21.909], [8.016, 5.926, 23.007], [5.29, 0.778, 19.695], [1.619, 7.682, 23.428], [9.272, 2.43, 21.426], [5.427, 0.679, 21.908], [6.748, 4.438, 17.023], [5.277, 7.68, 19.814], [5.209, 2.702, 17.576], [10.678, 0.682, 21.91], [2.807, 0.552, 19.403], [6.602, 7.627, 18.181], [4.03, 9.437, 19.244], [6.869, 7.677, 23.434], [4.04, 6.022, 19.35], [6.312, 0.799, 17.369], [8.016, 9.431, 23.004], [4.082, 2.36, 19.337], [7.875, 6.16, 17.537], [1.721, 1.208, 16.194], [2.766, 5.929, 23.004], [6.543, 9.428, 21.619], [2.764, 2.43, 23.013], [9.303, 4.181, 23.382], [4.805, 4.17, 19.851], [1.612, 0.679, 23.437], [10.503, 5.178, 14.403], [7.059, 10.511, 15.706], [2.132, 4.242, 16.044], [2.355, 2.723, 18.346], [9.303, 0.678, 23.383], [5.408, 5.932, 17.91], [10.781, 9.44, 18.013], [9.044, 5.843, 19.296], [6.86, 0.679, 23.434], [4.697, 8.041, 15.681], [4.054, 0.682, 23.381], [1.615, 4.183, 23.439], [10.681, 7.682, 21.906], [9.003, 2.428, 19.329], [1.326, 7.6, 18.04], [10.68, 4.178, 21.914], [9.842, 2.235, 14.858], [9.27, 5.932, 21.422], [9.308, 7.683, 23.375], [4.023, 5.927, 21.422], [2.765, 9.434, 23.003], [4.021, 2.434, 21.427], [5.428, 4.175, 21.913], [2.652, 9.719, 14.515], [6.544, 5.925, 21.622], [1.148, 4.228, 17.704], [2.346, 5.622, 18.436], [10.128, 2.533, 17.522], [7.039, 5.106, 12.003], [7.974, 0.681, 18.888], [7.783, 7.708, 15.11], [8.728, 4.352, 16.135], [10.38, 5.903, 17.781], [3.705, 9.484, 15.833], [8.258, 9.291, 15.73], [7.876, 4.073, 19.099], [9.056, 6.967, 12.552], [3.474, 2.504, 16.008], [7.935, 7.664, 19.667], [10.609, 3.554, 13.013], [6.058, 5.082, 15.376], [7.645, 2.348, 16.782], [1.139, 7.181, 16.087], [5.938, 6.979, 14.344], [1.897, 5.984, 14.422], [2.836, 7.805, 19.427], [8.243, 8.838, 17.483], [9.502, 6.366, 15.758], [0.817, 0.244, 14.436]]}, "run_times": ["melt and quench of 2 cells with the learned potential PET-MAD, 64 runs (165 atoms): 2,014 to 6,081 s each on 4 vCPUs (AMD EPYC, Intel Xeon).", "r²SCAN relaxation, 128 runs (165 atoms): 111 to 1,196 s each on 16 vCPUs (AMD EPYC, Intel Xeon).", "HSE06 single point, 4 runs (165 atoms): 721 to 975 s each on 16 vCPUs (AMD EPYC, Intel Xeon)."]}